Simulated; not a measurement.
{"formula": "In3CrO6", "space_group": "R-3", "property": "refractive index and optical absorption", "method": {"name": "r²SCAN+U by independent particles, moved to HSE06's gap, without excitons, local fields, phonons or spin–orbit coupling", "program": "dft", "known_error": "We have no test on magnets, and in our tests on 54 other crystals with direct gaps over 1.2 eV, it missed the refractive index measured below the gap by 3% on average."}, "notes": ["In a magnet one shift for all transitions is crude, and those within an ion's own shell, which colour many such crystals, are missing.", "Spin–orbit coupling, which is left out, may change the gap and this spectrum.", "The onsets share the error of HSE06's gap. In our tests on 44 magnetic insulators of 3d metals, HSE06 missed the measured gap, mostly an edge of absorption, by 0.7 eV on average, and was usually too wide.", "The remaining notes are on the crystal's structure and ground state.", "In our tests on oxides, the gap in r²SCAN with a U missed measured ones by 0.5 eV on average, and was about as often too wide as too narrow.", "r²SCAN+U can choose the wrong magnetic order, or give one to a crystal that really has none."], "caution": "The crystal's structure or ground state is in some doubt; see the notes after the results.", "structure": {"cell": {"a": 8.954, "c": 10.575}, "sites": [["In", "18f", 0.0421, 0.2667, 0.2069], ["Cr", "3a", 0, 0, 0], ["Cr", "3b", 0, 0, 0.5], ["O", "18f", 0.0245, 0.2046, 0.4031], ["O", "18f", 0.0269, 0.185, 0.8823]], "relaxed_in": "r²SCAN+U (U = 1 eV on Cr)", "starting_structure": "a calculated one from the Alexandria database"}, "values": {"refractive_index_at_long_wavelengths": 2.02, "electronic_permittivity": 4.08, "refractive_index_at_589_nm": 2.07, "refractive_index_at_589_nm_by_polarisation": {"across c": 2.08, "along c": 2.05}, "birefringence_at_long_wavelengths": 0.021, "birefringence_at_589_nm": 0.023, "abbe_number": 28, "onset_of_direct_absorption_at_1_per_μm_eV": 4.04, "onset_above_band_gap_eV": 1.04, "onset_of_direct_absorption_at_10_per_μm_eV": 4.66, "direct_absorption_at_589_nm_per_μm": 0, "efficiency_of_an_ideal_solar_cell_0.5_μm_thick_by_direct_absorption_percent": 0.6}, "ground_state": {"method": "r²SCAN+U", "program": "dft", "energy_above_hull_meV_per_atom": 13, "magnetic_order": "ferrimagnetic", "kind_of_order_is_decided_in_this_method": false}, "notes_on_the_results": {"notes": ["Every transition is moved up by 1.22 eV, which makes the least direct gap 3.06 eV, as in HSE06. The band gap in HSE06 is 3.00 eV, and without a phonon or the flip of a spin nothing is absorbed between the two.", "The transition across r²SCAN+U's least direct gap, at Γ, is forbidden or nearly so: its Kane energy 2|p|²/m is under 0.01 eV. The first transition at that point whose mean Kane energy is 1 eV or more lies 1.17 eV higher.", "Direct absorption that is under 1 per μm, but can still matter in a thick piece, begins at the least direct gap of 3.06 eV.", "The polarisations' onsets lie close together: their spread, from where one reaches 1 per μm to where all do, is 0.05 eV.", "Up to 10 eV, the mean ε₂, smoothed, has a peak of 4.6 at 7.0 eV.", "Sunlight (AM1.5G) offers 1.8 mA/cm² above the band gap of 3.00 eV, of which a film 500 nm thick on a mirror, with no reflection at its front, absorbs 0.2 by direct transitions. With only the radiative loss of a perfect absorber with that gap, a film's efficiency would be 0.6%.", "The remaining notes are on the crystal's structure and ground state.", "The magnetic order is undecided, since the lowest states are too close to rank with confidence. Its opposed Cr moments are equal, as in an antiferromagnet, and it counts as ferrimagnetic only because no symmetry relates their sites."]}, "run_times": {"this_property": ["HSE06 single point (20 atoms, 32 k-points, spin-polarised): 34 s on 16 vCPUs (AMD EPYC).", "r²SCAN+U single point with independent-particle optics, 2 runs (20 atoms, 6×6×6 k-mesh, spin-polarised): 37 s (1 k-point for the optics, 38 empty bands) and 9.9 min (66 empty bands) on 16 vCPUs (AMD EPYC).", "Together these used 3.0 vCPU-hours."]}}